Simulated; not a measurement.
{"formula": "Sr2CuRuO6", "space_group": "Cm", "property": "refractive index and optical absorption", "method": {"name": "r²SCAN by independent particles, moved to HSE06's gap, without excitons, local fields, phonons or spin–orbit coupling", "program": "dft", "known_error": "We have no test on magnets, and in our tests on 54 other crystals with direct gaps over 1.2 eV, it missed the refractive index measured below the gap by 3% on average."}, "notes": ["The onsets share the error of HSE06's gap. In our tests on 44 magnetic insulators of 3d metals, HSE06 missed the measured gap, mostly an edge of absorption, by 0.7 eV on average, and was usually too wide.", "The remaining notes are on the crystal's structure and ground state.", "r²SCAN binds monovalent Cu in oxides too weakly against divalent Cu and the metal, by about 0.1 eV for each Cu atom in our test against measurement. So it makes Cu₂O unstable against CuO and Cu, though the real one is stable.", "r²SCAN can choose the wrong magnetic order, or give one to a crystal that really has none."], "caution": "Some of these results are doubtful; see the notes after them.", "structure": {"cell": {"a": 9.551, "b": 5.498, "c": 5.587, "beta": 125.78}, "sites": [["Sr", "2a", 0, 0, 0], ["Sr", "2a", 0.4987, 0, 0.5022], ["Cu", "2a", 0.7463, 0, 0.2571], ["Ru", "2a", 0.2442, 0, 0.7478], ["O", "2a", 0.0039, 0, 0.4482], ["O", "2a", 0.5001, 0, 0.0572], ["O", "4b", 0.2272, 0.2473, 0.9711], ["O", "4b", 0.2867, 0.2447, 0.5409]], "relaxed_in": "r²SCAN", "starting_structure": "a calculated one from the Open Quantum Materials Database"}, "values": {"refractive_index_at_long_wavelengths": 3.43, "electronic_permittivity": 11.8, "refractive_index_at_589_nm": 2.71, "refractive_index_at_589_nm_by_polarisation": {"along b": 1.96, "at 6° from c": 2.42, "nearly perpendicular to the bc plane": 3.54}, "birefringence_at_long_wavelengths": 0.401, "birefringence_at_589_nm": 1.577, "abbe_number": null, "onset_of_direct_absorption_at_1_per_μm_eV": 1.42, "onset_above_band_gap_eV": 0.07, "onset_of_direct_absorption_at_10_per_μm_eV": 1.47, "direct_absorption_at_589_nm_per_μm": 27, "efficiency_of_an_ideal_solar_cell_0.5_μm_thick_by_direct_absorption_percent": 31.0}, "ground_state": {"method": "r²SCAN", "program": "dft", "energy_above_hull_meV_per_atom": 31, "magnetic_order": "antiferromagnetic", "kind_of_order_is_decided_in_this_method": false}, "notes_on_the_results": {"notes": ["Every transition is moved up by 1.05 eV, which makes the least direct gap 1.42 eV, as in HSE06. The band gap in HSE06 is 1.35 eV, and without phonons nothing is absorbed between the two.", "The transition across r²SCAN's least direct gap is weak: its Kane energy 2|p|²/m is 0.04 eV, as a mean over polarisations. No transition at that point up to 3.0 eV higher has a mean Kane energy of 1 eV. But absorption is strong just above that gap, so the transition across the least direct gap doesn't describe the edge.", "The polarisations' onsets lie close together: their spread, from where one reaches 1 per μm to where all do, is 0.04 eV.", "Up to 8 eV, the mean ε₂, smoothed by 0.1 eV, has peaks of 22 at 1.8 eV, 14 at 2.7 eV, 6.9 at 4.0 eV and 4.4 at 5.8 eV.", "Light of 589 nm lies above the direct gap, so the index there is the real part of a complex one, which we haven't tested and which can change fast with the wavelength. The mean index rises by 0.0859 from 656 to 486 nm, for an Abbe number of 20.3, which doesn't count, since the crystal absorbs at or near those wavelengths.", "Sunlight (AM1.5G) offers 34.8 mA/cm² above the band gap of 1.35 eV, of which a film 500 nm thick on a mirror, with no reflection at its front, absorbs 32.1 by direct transitions. With only the radiative loss of a perfect absorber with that gap, a film's efficiency would be 31.0%. That is as uncertain as the absorption near the edge.", "The shift exceeds the gap that it corrects, so the strength of the absorption near the edge is uncertain. Where that absorption is strong, the index is uncertain too, even at long wavelengths. In a magnet one shift for all transitions is crude, and those within an ion's own shell, which colour many such crystals, are missing.", "HSE06 can hold up moments and open a false gap in a compound of a 4d or 5d metal that is really a metal, as many ruthenates and molybdates are.", "The remaining notes are on the crystal's structure and ground state.", "The crystal's relaxation began in space group R-3 with 10 atoms in the primitive cell, and didn't keep that symmetry.", "The magnetic order is undecided, since the states that were compared may fill their orbitals differently.", "Against the structure on which the magnetic orders were first compared, the lowest one's relaxation strains the crystal by up to 1.1% and shifts atoms by up to 0.21 Å.", "Without a U, the gap in r²SCAN of a compound with moments on an open d shell can be several times too narrow.", "The ground state leaves out spin–orbit coupling, which is strong on Ru, and can change or remove the moments, and with them the order and any gap."]}, "run_times": {"this_property": ["HSE06 single point with band energies (20 atoms, 32 k-points, bands at 4 k-points, spin-polarised): 68 s on 16 vCPUs (AMD EPYC).", "r²SCAN single point with independent-particle optics (20 atoms, 168 k-points, 84-point k-mesh for the optics, 176 bands, k·p interpolation between the k-points, spin-polarised): 1.9 min on 16 vCPUs (AMD EPYC).", "r²SCAN single point with independent-particle optics (20 atoms, 168 k-points, 1 k-point for the optics, 53 empty bands, spin-polarised): 1.9 min on 16 vCPUs (AMD EPYC).", "Together these used 79 vCPU-minutes."]}}